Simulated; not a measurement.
{"formula": "YScIr2Ga4", "space_group": "Amm2", "property": "orbital make-up of the electronic states", "method": {"name": "r²SCAN, with Löwdin's projections of the states", "program": "our DFT code", "known_error": "In our tests on 61 crystals, our DFT code and VASP agreed within 0.05 eV on a centre and 1 point on a share nine times in ten, but another choice of orbitals often changes a share by 10 to 60% of itself, and typically moves a centre by 0.1 eV, or by 0.3 for an early metal's d and 0.7 for a metal's p."}, "notes": ["Our DFT code projects the states on free atoms' orbitals, made orthogonal by Löwdin's method, and our own script averages over energy, so counts and shares are approximate.", "A shell's centre is the mean energy of the middle 80% of its filled states, over all its element's atoms, and its marks are the means around their 10% and 90% points. Its count includes its share of the bonds, so a formally empty shell has one too.", "Energies are from the Fermi level, and states are counted down to −12 eV, or −17 for Y 4d, Sc 3d, Ga 4s and Ga 4p. A shell may have gaps between its marks, so its centre is a mean and needn't be a level. Weight in a distant band can pull a mark far out, and the centre too.", "Densities of states are of both spins, and are converged to about 5%, except beside narrow peaks and in dips. Those at the Fermi level are averaged over about 0.1 eV, so beside a steep edge they take in its tail.", "The rest of the states lies in shells that aren't named, such as most elements' outer s, or in no orbital, as between the atoms. Most metals' empty p shells aren't projected on, so their neighbours' counts and shares take in part of that weight.", "The d shells of Y and Sc are wide enough to take in part of the neighbours' states, so their weight in the filled states and at the Fermi level can be too high.", "These states are calculated without spin–orbit coupling, which would split Ir 5d."], "values": {"filled_shells": {"Y 4d": {"electrons_per_atom": 2.1, "centre_eV": -2.88, "lower_mark_eV": -7.1, "upper_mark_eV": -0.3}, "Sc 3d": {"electrons_per_atom": 1.7, "centre_eV": -2.08, "lower_mark_eV": -6.0, "upper_mark_eV": -0.2}, "Ir 5d": {"electrons_per_atom": 8.1, "centre_eV": -2.73, "lower_mark_eV": -4.7, "upper_mark_eV": -1.1}, "Ga 4s": {"electrons_per_atom": 1.1, "centre_eV": -6.92, "lower_mark_eV": -9.4, "upper_mark_eV": -2.4}, "Ga 4p": {"electrons_per_atom": 2.2, "centre_eV": -3.3, "lower_mark_eV": -7.4, "upper_mark_eV": -0.5}}, "states_at_the_fermi_level_per_eV_per_atom": 0.58, "mean_states_per_eV_per_atom_in_ranges_from_the_fermi_level": {"−1.5 to 0 eV": 0.59, "−0.3 to 0 eV": 0.61, "0 to 0.3 eV": 0.55, "0 to 1.5 eV": 0.32}, "shares_at_the_fermi_level_percent": {"Ga 4p": 34, "Ir 5d": 23, "Sc 3d": 19, "Y 4d": 15, "Ga 4s": 3, "the rest": 6}, "states_at_the_fermi_level_per_eV_per_atom_of_its_element": {"Y 4d": 0.71, "Sc 3d": 0.87, "Ir 5d": 0.53, "Ga 4s": 0.04, "Ga 4p": 0.39}}, "structure": {"cell": {"a": 6.648, "b": 4.251, "c": 9.887}, "sites": [["Y", "2a", 0, 0, 0], ["Sc", "2b", 0.5, 0, 0.1645], ["Ir", "2a", 0, 0, 0.2861], ["Ir", "2b", 0.5, 0, 0.8783], ["Ga", "4c", 0.2024, 0, 0.7148], ["Ga", "4c", 0.3069, 0, 0.4451]], "relaxed_in": "r²SCAN", "starting_structure": "a calculated one from the Open Quantum Materials Database"}, "ground_state": {"method": "r²SCAN", "program": "our DFT code", "energy_above_hull_meV_per_atom": 50, "magnetic_order": "none"}, "notes_on_the_results": {"notes": ["Within 1.5 eV of the Fermi level the density of states, per eV and atom and averaged over about 0.1 eV, is highest (0.67) at −0.80 eV. Within 1.5 eV of the Fermi level it is lowest (0.16) at +1.20 eV."]}, "run_times": {"this_property": ["Our DFT code, r²SCAN single point with density of states (8 atoms, 486 k-points, 2,890-point k-mesh for the density of states): 47 s on 16 vCPUs (AMD EPYC)."]}}